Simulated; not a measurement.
{"formula": "MgCoP", "space_group": "Pnma", "property": "magnetic moments under pressure", "method": {"name": "r²SCAN, from cells of slightly less and more volume with the shape and atoms relaxed, at 0 K", "program": "dft", "known_error": "In our tests of r²SCAN on three strongly magnetic metals, the net moment's fall with pressure was within 12% of the measured one in two of them, but three times too small in YFe₂, and in 29 crystals whose d ln m/d ln V was 1 or more, another meta-GGA found no magnetic order in half, and typically differed by a factor of two in the rest."}, "notes": ["The remaining notes are on the crystal's structure and ground state.", "r²SCAN puts the magnetic metals Cr, Fe and Co too low in energy beside many of their compounds, so one that has been made can seem unstable, most of all where that element is among its competing phases.", "r²SCAN can give a metal moments that are too large, or that the real one lacks, and can choose the wrong order."], "structure": {"cell": {"a": 6.211, "b": 3.77, "c": 6.654}, "sites": [["Mg", "4c", 0.0074, 0.25, 0.1796], ["Co", "4c", 0.1477, 0.25, 0.5591], ["P", "4c", 0.2904, 0.25, 0.881]], "relaxed_in": "r²SCAN", "starting_structure": "a calculated one from the Open Quantum Materials Database"}, "values": {"log_moment_slope_with_log_volume": 5.52, "hydrostatic_bulk_modulus_GPa": 132}, "ground_state": {"method": "r²SCAN", "program": "dft", "energy_above_hull_meV_per_atom": 53, "magnetic_order": "antiferromagnetic"}, "notes_on_the_results": {"notes": ["With 2% less and more volume (steps of 0.02 in ln V), and the shape and atoms relaxed, in the same magnetic order, the pressure changes by +2.78 and −2.49 GPa, which is a bulk modulus of 132 GPa. Each 1% of volume changes a by 0.37%, b by 0.31% and c by 0.32%.", "The integral of the spin density's size, which is 0.22 μB per atom, changes by −10.33% when squeezed and by +11.74% when stretched, so d ln m/d ln V is 5.52."]}, "run_times": {"this_property": ["r²SCAN relaxation in a fixed cell, 6 runs (12 atoms, 600 k-points, spin-polarised): from 28 s (1 step) to 61 s (4 steps) on 16 vCPUs (AMD EPYC), summing to 4.3 min."]}}